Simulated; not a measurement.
{"formula": "Mn2ScO5", "space_group": "Pbam", "property": "phonon spectrum", "method": {"name": "harmonic phonons by finite displacements in r²SCAN+U", "program": "Our DFT code for the forces and phonopy 4.13 for the interpolation, with our own scripts for the force constants and sums", "known_error": "In our tests of r²SCAN, 11 of 136 crystals with a measured structure had an imaginary mode, and in 7 crystals whose lowest mode was at 20i to 73i cm⁻¹, VASP's lay within 9 cm⁻¹ of it."}, "notes": ["The force constants are from frozen waves at 8 distinct wavevectors, on a superlattice that is at least 11 Å across.", "The LO–TO splitting is from Born charges and ε∞ found by perturbation theory in our DFT code with PBEsol+U, on the crystal as relaxed in PBEsol+U, with a U of 3.9 eV on Mn, so the longitudinal modes and the highest frequency are less sure than the rest.", "The optical frequencies at Γ are without the shift of the longitudinal modes.", "The zone's boundary is listed only where a wave doubles the cell.", "The dispersion's lines are in the reciprocal axes of the conventional cell, and run from Γ up to the wave that doubles the primitive cell. A point with * is interpolated, which is least sure for the lowest branches, and can make a real mode imaginary. At ζ = 0 the longitudinal modes have their shift for that direction. Only the lowest and the highest modes are listed, and … stands for the rest.", "A negative frequency is an imaginary one.", "Wavevectors q are in the reciprocal axes of the conventional cell.", "The remaining notes are on the crystal's structure and ground state.", "In our tests on oxides, the gap in r²SCAN with a U missed measured ones by 0.5 eV on average, and was about as often too wide as too narrow.", "r²SCAN+U can choose the wrong magnetic order, or give one to a crystal that really has none."], "caution": "Some of these results are doubtful; see the notes after them.", "structure": {"cell": {"a": 7.17, "b": 8.123, "c": 5.606}, "sites": [["Mn", "4e", 0, 0, 0.2471], ["Mn", "4g", 0.0916, 0.3443, 0], ["Sc", "4h", 0.1459, 0.6604, 0.5], ["O", "4f", 0, 0.5, 0.2385], ["O", "4g", 0.1381, 0.9094, 0], ["O", "4h", 0.1585, 0.9273, 0.5], ["O", "8i", 0.1332, 0.1987, 0.2601]], "relaxed_in": "r²SCAN+U (U = 1.7 eV on Mn)", "starting_structure": "a calculated one from the Materials Project"}, "values": {"has_imaginary_modes": true, "most_imaginary_frequency_cm-1": -58, "most_imaginary_at": "q = (0, 1/2, 0)", "highest_frequency_cm-1": 750, "optical_frequencies_at_gamma_cm-1": [-41, 81, 106, 123, 134, 152, 155, 158, 161, 172, 175, 185, 190, 192, 197, 209, 217, 220, 224, 240, 240, 242, 246, 247, 253, 261, 266, 274, 285, 288, 290, 310, 312, 319, 321, 325, 327, 341, 345, 352, 357, 366, 366, 374, 376, 391, 409, 426, 442, 452, 459, 461, 462, 464, 472, 482, 485, 485, 488, 489, 497, 526, 528, 529, 529, 531, 541, 543, 544, 552, 552, 563, 571, 571, 574, 589, 605, 607, 614, 614, 625, 631, 654, 658, 661, 665, 667, 674, 711, 720, 732, 736, 742], "highest_longitudinal_frequency_at_gamma_cm-1": 749, "frequencies_at_zone_boundary_cm-1": {"q = (0, 1/2, 0)": [-58, -58, 72, 72, 90, 90, 144, 144, 158, 158, 159, 159, 164, 164, 194, 194, 201, 201, 212, 212, 228, 228, 229, 229, 257, 257, 258, 258, 268, 268, 284, 284, 291, 291, 300, 300, 303, 303, 327, 327, 330, 330, 347, 347, 352, 352, 393, 393, 416, 416, 439, 439, 450, 450, 462, 462, 464, 464, 487, 487, 495, 495, 501, 501, 528, 528, 538, 538, 540, 540, 550, 550, 563, 563, 568, 568, 572, 572, 594, 594, 602, 602, 640, 640, 655, 655, 663, 663, 669, 669, 706, 706, 735, 735, 746, 746], "q = (0, 0, 1/2)": [19, 82, 97, 132, 140, 147, 148, 152, 154, 155, 156, 169, 175, 192, 194, 196, 206, 209, 214, 215, 216, 218, 226, 233, 243, 250, 253, 253, 258, 273, 281, 288, 294, 297, 306, 312, 314, 319, 329, 332, 332, 341, 344, 348, 354, 356, 374, 381, 391, 406, 416, 423, 427, 433, 442, 451, 476, 497, 500, 500, 502, 508, 512, 518, 525, 526, 530, 532, 541, 542, 544, 544, 550, 554, 561, 569, 597, 603, 622, 625, 626, 627, 629, 636, 645, 645, 661, 661, 683, 684, 689, 704, 705, 722, 740, 740], "q = (1/2, 1/2, 0)": [34, 34, 66, 66, 77, 77, 138, 138, 170, 170, 170, 170, 177, 177, 193, 193, 202, 202, 203, 203, 227, 227, 230, 230, 237, 237, 246, 246, 272, 272, 274, 274, 299, 299, 305, 305, 314, 314, 331, 331, 332, 332, 347, 347, 357, 357, 377, 377, 419, 419, 446, 446, 451, 451, 464, 464, 473, 473, 488, 488, 491, 491, 495, 495, 527, 527, 533, 533, 535, 535, 549, 549, 562, 562, 568, 568, 588, 588, 597, 597, 616, 616, 619, 619, 645, 645, 668, 668, 672, 672, 677, 677, 740, 740, 750, 750], "q = (1/2, 0, 0)": [66, 66, 84, 84, 93, 93, 132, 132, 139, 139, 152, 152, 180, 180, 186, 186, 206, 206, 215, 215, 225, 225, 234, 234, 241, 241, 246, 246, 260, 260, 267, 267, 290, 290, 315, 315, 325, 325, 339, 339, 354, 354, 357, 357, 363, 363, 381, 381, 406, 406, 439, 439, 458, 458, 465, 465, 467, 467, 480, 480, 488, 488, 492, 492, 525, 525, 531, 531, 540, 540, 550, 550, 560, 560, 565, 565, 582, 582, 583, 583, 601, 601, 635, 635, 660, 660, 667, 667, 675, 675, 682, 682, 738, 738, 745, 745], "q = (0, 1/2, 1/2)": [79, 79, 100, 100, 141, 141, 144, 144, 156, 156, 174, 174, 189, 189, 191, 191, 193, 193, 210, 210, 215, 215, 217, 217, 259, 259, 263, 263, 277, 277, 296, 296, 296, 296, 308, 308, 317, 317, 325, 325, 330, 330, 352, 352, 357, 357, 364, 364, 384, 384, 432, 432, 433, 433, 446, 446, 488, 488, 500, 500, 514, 514, 524, 524, 524, 524, 532, 532, 534, 534, 542, 542, 557, 557, 558, 558, 601, 601, 608, 608, 620, 620, 630, 630, 645, 645, 672, 672, 684, 684, 693, 693, 722, 722, 737, 737], "q = (1/2, 1/2, 1/2)": [94, 94, 98, 98, 134, 134, 137, 137, 151, 151, 164, 164, 177, 177, 189, 189, 207, 207, 216, 216, 217, 217, 222, 222, 262, 262, 265, 265, 266, 266, 305, 305, 314, 314, 314, 314, 314, 314, 323, 323, 342, 342, 343, 343, 346, 346, 348, 348, 385, 385, 434, 434, 441, 441, 450, 450, 490, 490, 496, 496, 511, 511, 514, 514, 518, 518, 530, 530, 540, 540, 551, 551, 554, 554, 559, 559, 608, 608, 612, 612, 615, 615, 624, 624, 652, 652, 675, 675, 681, 681, 708, 708, 711, 711, 722, 722], "q = (1/2, 0, 1/2)": [95, 95, 96, 96, 137, 137, 139, 139, 160, 160, 165, 165, 170, 170, 177, 177, 208, 208, 223, 223, 226, 226, 247, 247, 250, 250, 257, 257, 263, 263, 284, 284, 299, 299, 314, 314, 318, 318, 323, 323, 327, 327, 345, 345, 365, 365, 371, 371, 386, 386, 429, 429, 432, 432, 449, 449, 488, 488, 497, 497, 508, 508, 515, 515, 520, 520, 534, 534, 534, 534, 553, 553, 556, 556, 560, 560, 590, 590, 609, 609, 630, 630, 633, 633, 651, 651, 670, 670, 683, 683, 700, 700, 715, 715, 725, 725]}, "dispersion_cm-1": {"(ζ, 0, 0)": {"ζ = 0": [-41, 0, 0, 0, 81, 106, 123, 134, 152, 155, 161, 172, 175, 185, 187, 190, 192, "…", 711, 720, 736, 742, 749], "ζ = 1/4*": [42, 47, 52, 58, 88, 99, 120, 134, 142, 160, 161, 162, 164, 184, 186, "…", 697, 730, 739, 741, 748], "ζ = 1/2": [66, 66, 84, 84, 93, 93, 132, 132, 139, 139, 152, 152, 180, 180, 187, 187, 206, 206, 215, 215, 225, 225, 234, 234, 241, 241, 246, 246, 260, 260, "…", 667, 667, 675, 675, 682, 682, 738, 738, 745, 745]}, "(0, ζ, 0)": {"ζ = 0": [-34, 0, 0, 0, 81, 106, 123, 134, 152, 155, 158, 161, 172, 175, 186, 190, 192, "…", 720, 721, 732, 736, 742], "ζ = 1/4*": [-46, -28, 34, 50, 85, 106, 121, 140, 149, 158, 159, 160, 172, 172, 189, "…", 712, 728, 734, 743, 744], "ζ = 1/2": [-58, -58, 72, 72, 90, 90, 144, 144, 158, 158, 159, 159, 164, 164, 194, 194, 201, 201, 212, 212, 228, 228, 229, 229, 257, 257, 258, 258, 268, 268, "…", 663, 663, 669, 669, 706, 706, 735, 735, 746, 746]}, "(0, 0, ζ)": {"ζ = 0": [-41, 0, 0, 0, 81, 106, 123, 134, 155, 156, 158, 161, 172, 175, 185, 190, 192, "…", 719, 720, 732, 736, 742], "ζ = 1/8*": [-42, 25, 30, 67, 84, 116, 126, 136, 154, 156, 167, 167, 175, 178, 183, "…", 716, 722, 728, 734, 742], "ζ = 1/4*": [-38, 55, 58, 99, 118, 126, 136, 154, 156, 160, 167, 174, 180, 184, 184, "…", 707, 719, 730, 730, 741], "ζ = 1/2": [19, 82, 97, 132, 140, 147, 148, 152, 154, 155, 156, 169, 175, 192, 194, "…", 704, 705, 722, 740, 740]}}, "density_of_states": {"bin_width_cm-1": 40, "percent_of_modes": [1, 2, 2, 5, 7, 7, 7, 7, 8, 4, 4, 5, 6, 11, 5, 5, 6, 4, 4], "percent_imaginary": 0.4}, "mean_frequency_cm-1": null, "zero_point_energy_meV_per_atom": null, "vibrational_entropy_J_per_K_mol_atoms": null, "isochoric_heat_capacity_J_per_K_mol_atoms": null}, "ground_state": {"method": "r²SCAN+U", "program": "our DFT code", "energy_above_hull_meV_per_atom": 8, "magnetic_order": "antiferromagnetic"}, "notes_on_the_results": {"notes": ["There are imaginary modes at 2 of the 8 wavevectors that were calculated. The lowest calculated mode is 58i cm⁻¹ at q = (0, 1/2, 0). It has 53% of its kinetic energy on O, 25% on Mn and 22% on Sc. O moves furthest. So the crystal would distort at 0 K, unless zero-point motion prevents it. Heat can make such a structure stable, which harmonic phonons can't show.", "The sums over the modes don't count as values, since they need every mode to be real. With every imaginary mode, which is 0.4% of all, taken as a real one of the same size, the sums over the zone give a mean frequency of 401 cm⁻¹, a zero-point energy of 74.6 meV per atom, and at 298 K an entropy of 16.2 and a heat capacity of 18.1 J/(K·mol of atoms).", "The forces are those of its calculated antiferromagnetic order at 0 K.", "The remaining notes are on the crystal's structure and ground state.", "Learned potentials relaxed some other structures of this formula and put them higher, and DFT didn't calculate them, so one may still be lower."]}, "run_times": {"this_property": ["Our DFT code, r²SCAN+U single point, 123 runs (spin-polarised): from 32 s (32 atoms, 96 k-points) to 7.0 min (64 atoms, 48 k-points) on 16 vCPUs, summing to 5.7 h.", "Our DFT code, PBEsol+U single point, 2 runs (32 atoms, 36 k-points, spin-polarised): 31 to 36 s each on 4 vCPUs (Intel Xeon).", "Our DFT code, PBEsol+U single point (32 atoms, 120 k-points, spin-polarised): 87 s on 16 vCPUs (Intel Xeon).", "Our DFT code, PBEsol+U search for the lowest filling of the orbitals (32 atoms, 12 k-points, spin-polarised, light settings): 29 s on 4 vCPUs (Intel Xeon).", "Our DFT code, PBEsol+U relaxation (32 atoms, 36 k-points, spin-polarised, 7 steps): 44 s on 16 vCPUs (Intel Xeon).", "Our DFT code, PBEsol+U single point with band energies, 4 runs (32 atoms, 120 k-points, spin-polarised): from 15 s (bands at 30 k-points) to 31 s (bands at 10 k-points) on 16 vCPUs, summing to 86 s.", "Our DFT code, PBEsol+U DFPT permittivity and Born charges with their ground state (32 atoms, 72 k-points, further k-points of its own for the field's response, spin-polarised): 4.3 min on 16 vCPUs (Intel Xeon).", "phonopy, phonon spectrum and thermal properties from given force constants (32 atoms): 9 s on 4 vCPUs (AMD EPYC).", "phonopy, phonon density of states from given force constants (32 atoms): 5 s on 4 vCPUs (AMD EPYC).", "phonopy, phonon dispersion from given force constants (32 atoms): 3 s on 4 vCPUs (AMD EPYC).", "Together these used 93 vCPU-hours."]}}